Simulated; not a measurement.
{"formula": "MoCoAs", "space_group": "Pnma", "property": "Bader charges", "method": {"name": "r²SCAN, with Bader's analysis of the density", "program": "our DFT code", "known_error": "In our tests on over 100 crystals, our DFT code's and VASP's mean charges of an element differed by 0.01 e in the median, and by about 0.3 e at most, in perchlorates, where our DFT code's match a calculation with all the electrons."}, "notes": ["A Bader charge is not an oxidation state: in a salt it's usually smaller, and in an alloy it also counts how the atoms share the space.", "Our own script averages the atoms' charges, and gives any maximum of the density on a bond between two like atoms of a non-metal or metalloid to those atoms.", "Electrons between the atoms, as in an electride, count as an atom's unless the density has a maximum there.", "The remaining notes are on the crystal's structure and ground state.", "r²SCAN puts the magnetic metals Cr, Fe and Co too low in energy beside many of their compounds, so one that has been made can seem unstable, most of all where that element is among its competing phases.", "r²SCAN can give a metal moments that are too large, or that the real one lacks, and can choose the wrong order."], "structure": {"cell": {"a": 6.032, "b": 3.821, "c": 6.912}, "sites": [["Mo", "4c", 0.0256, 0.25, 0.1683], ["Co", "4c", 0.147, 0.25, 0.5632], ["As", "4c", 0.2724, 0.25, 0.8779]], "relaxed_in": "r²SCAN", "starting_structure": "a calculated one, made by putting other elements into a structure from the Materials Project or the Crystallography Open Database and relaxing it with the learned potential PET-OMat"}, "values": {"mean_charges_e": {"Mo": 0.71, "Co": -0.05, "As": -0.66}, "mean_basin_volumes_Å3": {"Mo": 14.2, "Co": 10.8, "As": 14.8}}, "ground_state": {"method": "r²SCAN", "program": "our DFT code", "energy_above_hull_meV_per_atom": 94, "magnetic_order": "ferrimagnetic"}, "run_times": {"this_property": ["Our DFT code, r²SCAN single point with Bader charges (12 atoms, 540 k-points, spin-polarised): 55 s on 16 vCPUs (AMD EPYC)."]}}